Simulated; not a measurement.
{"formula": "CaMnF5", "space_group": "C2/c", "property": "infrared spectrum", "method": {"name": "r²SCAN+U (U = 1.7 eV on Mn), from the harmonic vibrations at Γ and the Born charges, with those charges from Berry phases, and with the electronic permittivity in HSE06", "program": "dft", "known_error": "In our tests of r²SCAN on 200 measured infrared and Raman lines of 41 crystals, half of the frequencies were within 1.6% and nine in ten within 7%, soft ones worst, but no intensity was compared with a measurement; none of those tests was on a magnet."}, "notes": ["In our tests HSE06's electronic permittivity was 5% below the measured one in MnO, and 7 to 25% below PBEsol+U's in four oxides.", "By symmetry, the optical modes are 8Ag + 10Bg, seen in Raman spectra alone; and 10Au + 11Bu, seen in infrared spectra alone.", "Only a few kinds of bond are examined in naming a mode's motion, so it may also stretch others.", "The lines are at their harmonic, transverse frequencies. Stability away from Γ wasn't calculated. Intensities are areas, averaged over directions and for a mole of the formula as it's written. A relative one has the largest as 100, and is null where symmetry forbids the line. Brackets give the direction of the field that is absorbed. Only the main shares of the kinetic energy are given.", "The remaining notes are on the crystal's structure and ground state.", "In our tests on five chlorides and bromides, the gap in r²SCAN with a U was up to 1.5 eV too narrow. We have tested no fluoride, whose gap may be several eV too narrow.", "r²SCAN+U can choose the wrong magnetic order, or give one to a crystal that really has none."], "caution": "Some of these results are doubtful; see the notes after them.", "values": {"infrared_active_lines": 21, "strongest_line_cm-1": 602, "its_intensity_km_per_mol": 691, "total_intensity_km_per_mol": 2275, "highest_polar_longitudinal_frequency_cm-1": 731, "lines": [{"frequency_cm-1": 24, "symmetry": "Bg", "relative_intensity": null, "raman_active": true, "kinetic_energy": "F 100%"}, {"frequency_cm-1": 37, "symmetry": "Bg", "relative_intensity": null, "raman_active": true, "kinetic_energy": "F 100%"}, {"frequency_cm-1": 63, "symmetry": "Ag", "relative_intensity": null, "raman_active": true, "kinetic_energy": "F 100%"}, {"frequency_cm-1": 102, "symmetry": "Bu (⊥ b)", "relative_intensity": 0, "raman_active": false, "kinetic_energy": "F 73%, Mn 27%"}, {"frequency_cm-1": 132, "symmetry": "Au (∥ b)", "relative_intensity": 0, "raman_active": false, "kinetic_energy": "F 82%, Mn 16%"}, {"frequency_cm-1": 137, "symmetry": "Bu (⊥ b)", "relative_intensity": 7, "raman_active": false, "kinetic_energy": "Ca 48%, F 44%"}, {"frequency_cm-1": 148, "symmetry": "Ag", "relative_intensity": null, "raman_active": true, "kinetic_energy": "F 99%"}, {"frequency_cm-1": 162, "symmetry": "Au (∥ b)", "relative_intensity": 0, "raman_active": false, "kinetic_energy": "F 76%, Mn 24%"}, {"frequency_cm-1": 173, "symmetry": "Bu (⊥ b)", "relative_intensity": 1, "raman_active": false, "kinetic_energy": "F 97%"}, {"frequency_cm-1": 179, "symmetry": "Ag", "relative_intensity": null, "raman_active": true, "kinetic_energy": "F 70%, Ca 30%"}, {"frequency_cm-1": 190, "symmetry": "Bg", "relative_intensity": null, "raman_active": true, "kinetic_energy": "F 53%, Ca 47%"}, {"frequency_cm-1": 192, "symmetry": "Au (∥ b)", "relative_intensity": 13, "raman_active": false, "kinetic_energy": "F 73%, Ca 26%"}, {"frequency_cm-1": 205, "symmetry": "Ag", "relative_intensity": null, "raman_active": true, "kinetic_energy": "Ca 50%, F 50%"}, {"frequency_cm-1": 211, "symmetry": "Bu (⊥ b)", "relative_intensity": 5, "raman_active": false, "kinetic_energy": "F 61%, Ca 27%"}, {"frequency_cm-1": 223, "symmetry": "Bg", "relative_intensity": null, "raman_active": true, "kinetic_energy": "F 73%, Ca 27%"}, {"frequency_cm-1": 225, "symmetry": "Au (∥ b)", "relative_intensity": 0, "raman_active": false, "kinetic_energy": "F 86%"}, {"frequency_cm-1": 227, "symmetry": "Bg", "relative_intensity": null, "raman_active": true, "kinetic_energy": "F 66%, Ca 34%"}, {"frequency_cm-1": 234, "symmetry": "Bu (⊥ b)", "relative_intensity": 20, "raman_active": false, "kinetic_energy": "F 61%, Mn 26%"}, {"frequency_cm-1": 243, "symmetry": "Bu (⊥ b)", "relative_intensity": 24, "raman_active": false, "kinetic_energy": "F 69%, Ca 21%"}, {"frequency_cm-1": 243, "symmetry": "Bg", "relative_intensity": null, "raman_active": true, "kinetic_energy": "Ca 63%, F 37%"}, {"frequency_cm-1": 252, "symmetry": "Ag", "relative_intensity": null, "raman_active": true, "kinetic_energy": "F 97%"}, {"frequency_cm-1": 268, "symmetry": "Au (∥ b)", "relative_intensity": 0, "raman_active": false, "kinetic_energy": "F 62%, Mn 38%"}, {"frequency_cm-1": 270, "symmetry": "Bg", "relative_intensity": null, "raman_active": true, "kinetic_energy": "F 99%"}, {"frequency_cm-1": 289, "symmetry": "Bu (⊥ b)", "relative_intensity": 25, "raman_active": false, "kinetic_energy": "F 57%, Mn 39%"}, {"frequency_cm-1": 290, "symmetry": "Au (∥ b)", "relative_intensity": 31, "raman_active": false, "kinetic_energy": "F 54%, Ca 41%"}, {"frequency_cm-1": 297, "symmetry": "Au (∥ b)", "relative_intensity": 1, "raman_active": false, "kinetic_energy": "F 57%, Mn 42%"}, {"frequency_cm-1": 313, "symmetry": "Ag", "relative_intensity": null, "raman_active": true, "kinetic_energy": "F 85%, Ca 15%"}, {"frequency_cm-1": 317, "symmetry": "Bu (⊥ b)", "relative_intensity": 8, "raman_active": false, "kinetic_energy": "Ca 41%, Mn 31%, F 28%"}, {"frequency_cm-1": 329, "symmetry": "Bg", "relative_intensity": null, "raman_active": true, "kinetic_energy": "F 76%, Ca 24%", "motion": "stretches Mn–F"}, {"frequency_cm-1": 384, "symmetry": "Au (∥ b)", "relative_intensity": 1, "raman_active": false, "kinetic_energy": "Mn 59%, F 34%"}, {"frequency_cm-1": 392, "symmetry": "Ag", "relative_intensity": null, "raman_active": true, "kinetic_energy": "F 100%", "motion": "stretches Mn–F"}, {"frequency_cm-1": 432, "symmetry": "Bu (⊥ b)", "relative_intensity": 30, "raman_active": false, "kinetic_energy": "F 83%, Mn 17%", "motion": "stretches Mn–F"}, {"frequency_cm-1": 477, "symmetry": "Bg", "relative_intensity": null, "raman_active": true, "kinetic_energy": "F 99%", "motion": "stretches Mn–F"}, {"frequency_cm-1": 489, "symmetry": "Au (∥ b)", "relative_intensity": 60, "raman_active": false, "kinetic_energy": "F 61%, Mn 39%", "motion": "stretches Mn–F"}, {"frequency_cm-1": 494, "symmetry": "Bu (⊥ b)", "relative_intensity": 0, "raman_active": false, "kinetic_energy": "F 66%, Mn 33%", "motion": "stretches Mn–F"}, {"frequency_cm-1": 592, "symmetry": "Ag", "relative_intensity": null, "raman_active": true, "kinetic_energy": "F 100%", "motion": "stretches Mn–F"}, {"frequency_cm-1": 598, "symmetry": "Bg", "relative_intensity": null, "raman_active": true, "kinetic_energy": "F 97%", "motion": "stretches Mn–F"}, {"frequency_cm-1": 602, "symmetry": "Bu (⊥ b)", "relative_intensity": 100, "raman_active": false, "kinetic_energy": "F 62%, Mn 38%", "motion": "stretches Mn–F"}, {"frequency_cm-1": 632, "symmetry": "Au (∥ b)", "relative_intensity": 1, "raman_active": false, "kinetic_energy": "F 65%, Mn 35%", "motion": "stretches Mn–F"}]}, "structure": {"cell": {"a": 9.008, "b": 6.377, "c": 7.876, "beta": 116.19}, "sites": [["Ca", "4e", 0, 0.4552, 0.25], ["Mn", "4a", 0, 0, 0], ["F", "4e", 0, 0.0946, 0.25], ["F", "8f", 0.0103, 0.2971, 0.9681], ["F", "8f", 0.2253, 0.0161, 0.6167]], "relaxed_in": "r²SCAN+U (U = 1.7 eV on Mn)", "starting_structure": "a measured one from the Crystallography Open Database"}, "ground_state": {"method": "r²SCAN+U", "program": "dft", "energy_above_hull_meV_per_atom": 0, "magnetic_order": "antiferromagnetic"}, "notes_on_the_results": {"notes": ["The Born charges, as means over directions and each element's atoms, are 2.54 for Ca, 3.12 for Mn and −1.13 for F. A line's dipole needn't follow from the mean Born charges, since their principal values run from −2.18 to −0.55 for F.", "The lowest vibration at Γ, at 24 cm⁻¹, is too near zero to tell whether the crystal would distort.", "The remaining notes are on the crystal's structure and ground state.", "The crystal's relaxation began in space group P2/c with 28 atoms in the primitive cell, and ended within 0.03 Å of the higher symmetry of space group C2/c."]}, "run_times": {"this_property": ["r²SCAN+U finite-difference Γ-point phonons with their ground state (28 atoms, 36 k-points, spin-polarised): 39 min on 16 vCPUs (AMD EPYC).", "r²SCAN+U single point with Berry-phase polarisation, 22 runs (28 atoms, 80 k-points, spin-polarised): 94 s to 4.4 min each on 16 vCPUs (AMD EPYC), summing to 75 min.", "HSE06 single point (28 atoms, 18 k-points, spin-polarised): 4.6 min on 16 vCPUs (AMD EPYC).", "HSE06 DFPT permittivity and Born charges with their ground state (28 atoms, 18 k-points, spin-polarised): 17 min on 32 vCPUs (AMD EPYC).", "Together these used 41 vCPU-hours."]}}